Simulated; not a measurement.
{"formula": "Mg2Ni3Ge2", "space_group": "R3m", "property": "optical response and colour of a metal", "method": {"name": "r²SCAN", "program": "dft", "known_error": "In our tests on 21 metals, its reflectance near 633 nm missed the measured one by 4 percentage points in the median, but by 19 to 28 in copper, TiN and AuAl₂, and in an earlier test by 38 in VN."}, "notes": ["The spectrum is that of independent particles, without local fields or spin–orbit coupling. The free electrons' damping isn't calculated, but taken as 0.1 eV. The transitions between bands are smeared by 0.1 eV, and their lifetimes, which would smooth peaks and dips, are left out.", "A reflectance is a flat surface's at normal incidence, and the colour is that of its mirror reflection in daylight. They and ε are means over polarisations. The film is free-standing and has that mean ε, and the sunlight is AM1.5G. The sphere is far smaller than the wavelength, and a value for a range is a mean over photon energy. The dip is the lowest clear local minimum from 390 to 750 nm, and its place is only rough.", "The lowest plasmon is taken as the first energy at which ε₁ rises through zero with an ε₂ under 2, or under 5 if that zero is sharp. The strongest peak of energy loss can lie far higher. Over 8 eV ε₁ often grazes zero, so the plasmon can be many eV wide, and another zero could have counted. Its energy hasn't been tested against measurement."], "values": {"unscreened_plasma_energy_of_free_electrons_eV": 4.88, "least_unscreened_plasma_energy_over_polarisations_eV": 4.23, "polarisation_of_plasmon_and_onset": "across c", "lowest_plasmon_eV": 16.65, "interband_onset_eV": null, "reflectance_percent": {"450 nm": 32, "550 nm": 43, "633 nm": 51, "650 nm": 52}, "permittivity_at_633_nm": {"ε1": -3.5, "ε2": 11}, "dip_in_reflectance": {"wavelength_nm": 440, "reflectance_percent": 32}, "interband_ε2": {"0.5 eV": 67, "0.75 eV": 33, "1 eV": 24, "1.25 eV": 22, "1.5 eV": 13, "2 eV": 10, "3 eV": 8.6, "5 eV": 6.4}, "plasmonic_quality_−ε1/ε2_at_633_nm": 0.32, "colour_CIELAB": {"L*": 72, "a*": 3, "b*": 14, "C*": 14}, "sunlight_absorbed_by_an_opaque_piece_percent": 41, "daylight_through_a_10_nm_film_percent": 43, "width_of_hyperbolic_range_eV": 0.0, "absorption_of_a_small_sphere_in_water_um2_per_um3": {"400 to 700 nm": 22, "700 to 1350 nm": 7.1}, "mean_interband_ε2_from_800_to_2500_nm": 29}, "structure": {"cell": {"a": 4.111, "c": 19.882}, "sites": [["Mg", "3a", 0, 0, 0], ["Mg", "3a", 0, 0, 0.4818], ["Ni", "3a", 0, 0, 0.1244], ["Ni", "3a", 0, 0, 0.6111], ["Ni", "3a", 0, 0, 0.8699], ["Ge", "3a", 0, 0, 0.2448], ["Ge", "3a", 0, 0, 0.7421]], "relaxed_in": "r²SCAN", "starting_structure": "a calculated one from the Open Quantum Materials Database"}, "ground_state": {"method": "r²SCAN", "program": "dft", "energy_above_hull_meV_per_atom": 63, "magnetic_order": "none"}, "notes_on_the_results": {"notes": ["The free electrons' plasma energy is 4.88 eV (5.2 across c and 4.2 along c). The plasmon is given for light polarised across c, where the crystal conducts best. That polarisation's ε₁ first rises through zero at 2.44 eV, but with an ε₂ of 8.2 that is too damped to count as a plasmon. The lowest zero that is sharp, or has little loss, is the plasmon at 16.65 eV.", "Up to 8 eV, the mean ε₂ of the transitions between bands has local peaks of 15 at 3.5 eV and 8.7 at 6.2 eV. For light polarised across c, the ε₂ of the transitions between bands is already over 1 at 0.3 eV, the lowest energy that is looked at, so no onset is given. A clear window, in which it stays under 1 just above the plasmon, is looked for only where the plasmon lies under 5 eV.", "At 633 nm, depending on the polarisation, it reflects 51% across c and 53% along c, a contrast of 2 points.", "Between 0.5 and 5 eV, a small sphere of it in water absorbs with its most prominent peak at 4.84 eV, where its cross-section for each volume is 63 μm² per μm³ and ε is −0.79 + 6.5i for the polarisation that absorbs most. The sphere's plasmon needs ε₁ near −3.5 and a small ε₂.", "From 5.85 eV to 6.12 eV, ε₁ is negative for one polarisation and positive for another, and that is the widest of several such stretches. But to count as hyperbolic it has to be larger in size than ε₂ in both, and no such range is 0.05 eV wide. Within that stretch it comes nearest at 6.00 eV, where ε is 0.32 + 8.4i across c and −0.26 + 8.4i along c.", "The remaining notes are on the crystal's structure and ground state.", "Another structure of this formula, one built by analogy with a form of Ca₂Ni₃Ge₂, in space group Pmma, lies 27 meV per atom below the crystal."]}, "run_times": {"this_property": ["r²SCAN single point with independent-particle optics (7 atoms, 784 k-points, 98 bands, k·p interpolation between the k-points): 1.8 min on 4 vCPUs (Intel Xeon)."]}}